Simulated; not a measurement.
{"formula": "KGdP2O7·2H2O", "space_group": "P2_1/c", "property": "phonon spectrum", "method": {"name": "harmonic phonons by finite displacements in r²SCAN", "program": "The DFT code for the forces and phonopy 4.13 for the interpolation, with our own scripts for the force constants and sums", "known_error": "In our tests of r²SCAN on magnetic insulators, mostly with a U, the highest optical frequency at Γ, without any longitudinal shift, was typically 1% from the measured one and at worst 35% (17 crystals), and the entropy, which lacks the spins' part, up to 22% too low (4)."}, "notes": ["The force constants are from frozen waves at 8 distinct wavevectors, on a superlattice that is at least 15 Å across.", "The LO–TO splitting is from Born charges and ε∞ found by perturbation theory with PBEsol, on the crystal as relaxed in PBEsol, so the longitudinal modes and the highest frequency are less sure than the rest.", "The optical frequencies at Γ are without the shift of the longitudinal modes.", "The sums over the modes are given whether or not the crystal survives to each temperature, and leave out anharmonicity, thermal expansion and the spins' part.", "An instability between the calculated wavevectors could be missed, as could a weak one to a uniform strain.", "The Debye temperature is that of a Debye spectrum with the same mean frequency, and can lie far from the usual one, which rests on the sound waves.", "The dispersion's lines are in the reciprocal axes of the conventional cell, and run from Γ up to the wave that doubles the primitive cell. A point with * is interpolated, which is least sure for the lowest branches, and can make a real mode imaginary. At ζ = 0 the longitudinal modes have their shift for that direction. Only the lowest and the highest modes are listed, and … stands for the rest.", "Wavevectors q are in the reciprocal axes of the conventional cell.", "The remaining notes are on the crystal's structure and ground state.", "The gap in r²SCAN is typically 20 to 30% too narrow, by our tests.", "r²SCAN can choose the wrong magnetic order, or give one to a crystal that really has none."], "caution": "Some of these results are doubtful; see the notes after them.", "values": {"has_imaginary_modes": null, "highest_frequency_cm-1": 3734, "optical_frequencies_at_gamma_cm-1": [27, 37, 51, 55, 57, 69, 73, 77, 80, 81, 83, 84, 85, 90, 90, 92, 96, 97, 99, 104, 104, 105, 106, 113, 115, 116, 118, 120, 123, 126, 127, 134, 134, 137, 138, 142, 149, 150, 154, 157, 157, 158, 163, 164, 164, 169, 169, 170, 172, 173, 179, 181, 183, 186, 186, 192, 192, 197, 202, 208, 211, 214, 218, 218, 228, 230, 231, 235, 236, 244, 245, 256, 259, 272, 279, 282, 290, 307, 309, 310, 310, 317, 317, 319, 319, 323, 327, 332, 333, 359, 365, 366, 372, 400, 405, 446, 451, 453, 458, 474, 484, 485, 488, 491, 494, 494, 497, 500, 500, 516, 518, 520, 529, 534, 537, 544, 545, 558, 558, 561, 571, 579, 582, 585, 587, 605, 607, 611, 613, 621, 622, 629, 630, 638, 642, 661, 669, 704, 704, 725, 730, 753, 755, 755, 764, 764, 783, 841, 842, 863, 864, 865, 874, 998, 998, 1001, 1001, 1049, 1051, 1051, 1057, 1093, 1097, 1102, 1104, 1104, 1109, 1110, 1113, 1117, 1126, 1127, 1128, 1132, 1194, 1210, 1213, 1653, 1654, 1656, 1660, 1697, 1701, 1701, 1702, 3379, 3381, 3386, 3388, 3495, 3498, 3500, 3502, 3544, 3548, 3549, 3555, 3730, 3731, 3731, 3732], "highest_longitudinal_frequency_at_gamma_cm-1": 3734, "frequencies_at_zone_boundary_cm-1": {"q = (0, 1/2, 0)": [23, 23, 43, 43, 54, 54, 60, 60, 65, 65, 76, 76, 78, 78, 82, 82, 87, 87, 94, 94, 99, 99, 103, 103, 106, 106, 113, 113, 118, 118, 122, 122, 125, 125, 135, 135, 138, 138, 144, 144, 152, 152, 155, 155, 160, 160, 166, 166, 168, 168, 170, 170, 179, 179, 186, 186, 188, 188, 192, 192, 202, 202, 214, 214, 217, 217, 223, 223, 231, 231, 238, 238, 244, 244, 257, 257, 282, 282, 292, 292, 305, 305, 313, 313, 314, 314, 318, 318, 330, 330, 332, 332, 365, 365, 370, 370, 409, 409, 448, 448, 454, 454, 481, 481, 487, 487, 491, 491, 498, 498, 502, 502, 517, 517, 525, 525, 535, 535, 544, 544, 558, 558, 566, 566, 583, 583, 592, 592, 607, 607, 612, 612, 621, 621, 630, 630, 640, 640, 664, 664, 706, 706, 728, 728, 756, 756, 758, 758, 779, 779, 842, 842, 863, 863, 870, 870, 998, 998, 1001, 1001, 1051, 1051, 1054, 1054, 1095, 1095, 1102, 1102, 1109, 1109, 1116, 1116, 1119, 1119, 1128, 1128, 1202, 1202, 1210, 1210, 1653, 1653, 1658, 1658, 1699, 1699, 1702, 1702, 3379, 3379, 3390, 3390, 3499, 3499, 3501, 3501, 3548, 3548, 3553, 3553, 3730, 3730, 3734, 3734], "q = (1/2, 0, 0)": [25, 35, 44, 49, 52, 56, 61, 64, 74, 75, 80, 80, 81, 82, 87, 87, 88, 89, 92, 95, 100, 100, 103, 104, 105, 109, 112, 114, 117, 123, 123, 126, 127, 128, 129, 131, 136, 137, 140, 140, 141, 143, 147, 156, 158, 158, 162, 164, 165, 165, 174, 177, 179, 179, 180, 182, 183, 190, 193, 196, 202, 203, 212, 214, 214, 221, 227, 228, 230, 230, 230, 232, 242, 242, 255, 255, 274, 279, 281, 298, 307, 312, 313, 314, 314, 316, 318, 321, 326, 327, 329, 331, 364, 364, 365, 368, 394, 412, 442, 449, 453, 457, 474, 478, 480, 487, 490, 494, 496, 497, 498, 500, 516, 520, 525, 528, 537, 541, 549, 559, 562, 563, 565, 565, 584, 589, 590, 591, 610, 616, 616, 619, 620, 623, 626, 631, 641, 643, 669, 678, 702, 703, 722, 729, 750, 757, 757, 761, 762, 767, 843, 844, 871, 874, 892, 906, 997, 1000, 1000, 1003, 1049, 1050, 1054, 1054, 1091, 1097, 1104, 1104, 1104, 1109, 1109, 1120, 1125, 1127, 1130, 1131, 1173, 1191, 1192, 1200, 1654, 1655, 1656, 1657, 1697, 1701, 1702, 1703, 3377, 3379, 3389, 3392, 3495, 3498, 3498, 3502, 3544, 3549, 3550, 3554, 3729, 3729, 3733, 3734], "q = (0, 1/2, 1/2)": [28, 28, 40, 40, 49, 49, 63, 63, 71, 71, 76, 76, 82, 82, 86, 86, 87, 87, 92, 92, 96, 96, 104, 104, 108, 108, 113, 113, 113, 113, 124, 124, 125, 125, 130, 130, 140, 140, 145, 145, 152, 152, 155, 155, 161, 161, 164, 164, 166, 166, 176, 176, 181, 181, 185, 185, 188, 188, 188, 188, 211, 211, 212, 212, 221, 221, 223, 223, 227, 227, 232, 232, 250, 250, 255, 255, 281, 281, 291, 291, 307, 307, 311, 311, 316, 316, 317, 317, 330, 330, 331, 331, 364, 364, 371, 371, 405, 405, 449, 449, 456, 456, 483, 483, 485, 485, 490, 490, 496, 496, 501, 501, 517, 517, 522, 522, 540, 540, 541, 541, 558, 558, 567, 567, 582, 582, 590, 590, 608, 608, 609, 609, 625, 625, 627, 627, 641, 641, 666, 666, 706, 706, 727, 727, 753, 753, 765, 765, 773, 773, 842, 842, 864, 864, 868, 868, 1000, 1000, 1000, 1000, 1051, 1051, 1053, 1053, 1098, 1098, 1103, 1103, 1112, 1112, 1114, 1114, 1122, 1122, 1124, 1124, 1191, 1191, 1218, 1218, 1653, 1653, 1659, 1659, 1700, 1700, 1701, 1701, 3379, 3379, 3392, 3392, 3499, 3499, 3501, 3501, 3549, 3549, 3551, 3551, 3730, 3730, 3733, 3733], "q = (1/2, 1/2, 0)": [31, 31, 44, 44, 56, 56, 56, 56, 73, 73, 76, 76, 80, 80, 87, 87, 90, 90, 94, 94, 100, 100, 105, 105, 108, 108, 117, 117, 121, 121, 124, 124, 126, 126, 131, 131, 138, 138, 142, 142, 145, 145, 152, 152, 156, 156, 162, 162, 169, 169, 174, 174, 176, 176, 184, 184, 189, 189, 195, 195, 201, 201, 212, 212, 220, 220, 222, 222, 231, 231, 233, 233, 242, 242, 254, 254, 276, 276, 293, 293, 310, 310, 312, 312, 314, 314, 319, 319, 327, 327, 330, 330, 360, 360, 368, 368, 403, 403, 448, 448, 455, 455, 472, 472, 486, 486, 493, 493, 496, 496, 500, 500, 516, 516, 527, 527, 538, 538, 552, 552, 561, 561, 565, 565, 586, 586, 594, 594, 611, 611, 616, 616, 622, 622, 629, 629, 642, 642, 670, 670, 708, 708, 726, 726, 753, 753, 758, 758, 765, 765, 843, 843, 874, 874, 890, 890, 999, 999, 1001, 1001, 1052, 1052, 1054, 1054, 1094, 1094, 1102, 1102, 1109, 1109, 1119, 1119, 1124, 1124, 1132, 1132, 1182, 1182, 1196, 1196, 1655, 1655, 1656, 1656, 1700, 1700, 1702, 1702, 3377, 3377, 3391, 3391, 3497, 3497, 3500, 3500, 3549, 3549, 3550, 3550, 3729, 3729, 3734, 3734], "q = (1/2, 1/2, 1/2)": [33, 33, 54, 54, 65, 65, 66, 66, 69, 69, 73, 73, 76, 76, 81, 81, 87, 87, 93, 93, 102, 102, 104, 104, 109, 109, 115, 115, 116, 116, 123, 123, 125, 125, 134, 134, 141, 141, 144, 144, 148, 148, 150, 150, 160, 160, 165, 165, 168, 168, 173, 173, 180, 180, 180, 180, 187, 187, 193, 193, 208, 208, 212, 212, 217, 217, 225, 225, 228, 228, 229, 229, 245, 245, 253, 253, 279, 279, 291, 291, 307, 307, 311, 311, 318, 318, 319, 319, 325, 325, 332, 332, 359, 359, 369, 369, 402, 402, 451, 451, 452, 452, 474, 474, 486, 486, 491, 491, 498, 498, 498, 498, 516, 516, 523, 523, 548, 548, 549, 549, 561, 561, 563, 563, 586, 586, 593, 593, 613, 613, 614, 614, 624, 624, 628, 628, 643, 643, 671, 671, 706, 706, 725, 725, 753, 753, 755, 755, 767, 767, 843, 843, 879, 879, 881, 881, 1000, 1000, 1000, 1000, 1052, 1052, 1052, 1052, 1097, 1097, 1104, 1104, 1116, 1116, 1117, 1117, 1120, 1120, 1131, 1131, 1185, 1185, 1193, 1193, 1655, 1655, 1656, 1656, 1701, 1701, 1702, 1702, 3378, 3378, 3391, 3391, 3499, 3499, 3499, 3499, 3549, 3549, 3550, 3550, 3729, 3729, 3734, 3734], "q = (0, 0, 1/2)": [34, 34, 39, 39, 50, 50, 55, 55, 71, 71, 76, 76, 82, 82, 83, 83, 89, 89, 89, 89, 95, 95, 102, 102, 108, 108, 111, 111, 116, 116, 122, 122, 129, 129, 139, 139, 141, 141, 149, 149, 149, 149, 153, 153, 158, 158, 164, 164, 168, 168, 176, 176, 180, 180, 182, 182, 184, 184, 197, 197, 208, 208, 212, 212, 220, 220, 223, 223, 227, 227, 230, 230, 247, 247, 268, 268, 277, 277, 286, 286, 308, 308, 310, 310, 315, 315, 320, 320, 325, 325, 334, 334, 359, 359, 372, 372, 402, 402, 450, 450, 455, 455, 482, 482, 485, 485, 493, 493, 494, 494, 500, 500, 516, 516, 524, 524, 539, 539, 542, 542, 559, 559, 570, 570, 582, 582, 585, 585, 608, 608, 611, 611, 624, 624, 627, 627, 641, 641, 669, 669, 704, 704, 730, 730, 753, 753, 758, 758, 775, 775, 842, 842, 863, 863, 869, 869, 1000, 1000, 1000, 1000, 1050, 1050, 1055, 1055, 1100, 1100, 1105, 1105, 1107, 1107, 1114, 1114, 1124, 1124, 1131, 1131, 1187, 1187, 1215, 1215, 1653, 1653, 1660, 1660, 1699, 1699, 1702, 1702, 3380, 3380, 3393, 3393, 3497, 3497, 3503, 3503, 3545, 3545, 3554, 3554, 3730, 3730, 3732, 3732], "q = (1/2, 0, 1/2)": [37, 37, 47, 47, 62, 62, 68, 68, 74, 74, 75, 75, 78, 78, 82, 82, 88, 88, 96, 96, 101, 101, 103, 103, 108, 108, 116, 116, 119, 119, 123, 123, 124, 124, 127, 127, 140, 140, 142, 142, 149, 149, 155, 155, 157, 157, 163, 163, 168, 168, 169, 169, 176, 176, 184, 184, 187, 187, 198, 198, 207, 207, 214, 214, 217, 217, 224, 224, 226, 226, 229, 229, 250, 250, 251, 251, 276, 276, 293, 293, 307, 307, 313, 313, 316, 316, 319, 319, 327, 327, 332, 332, 362, 362, 368, 368, 401, 401, 447, 447, 455, 455, 475, 475, 487, 487, 489, 489, 496, 496, 499, 499, 517, 517, 522, 522, 548, 548, 551, 551, 561, 561, 564, 564, 586, 586, 591, 591, 613, 613, 618, 618, 622, 622, 629, 629, 642, 642, 672, 672, 703, 703, 725, 725, 753, 753, 758, 758, 765, 765, 843, 843, 877, 877, 887, 887, 998, 998, 1002, 1002, 1051, 1051, 1053, 1053, 1101, 1101, 1104, 1104, 1110, 1110, 1115, 1115, 1124, 1124, 1131, 1131, 1180, 1180, 1197, 1197, 1655, 1655, 1656, 1656, 1699, 1699, 1703, 1703, 3378, 3378, 3392, 3392, 3497, 3497, 3501, 3501, 3545, 3545, 3553, 3553, 3729, 3729, 3733, 3733]}, "dispersion_cm-1": {"(ζ, 0, 0)": {"ζ = 0": [0, 0, 0, 27, 37, 51, 55, 57, 69, 73, 77, 80, 81, 83, 84, 85, 90, "…", 3555, 3730, 3731, 3731, 3733], "ζ = 1/4*": [19, 25, 35, 43, 45, 46, 62, 63, 69, 74, 76, 79, 82, 82, 85, "…", 3555, 3729, 3730, 3732, 3733], "ζ = 1/2": [25, 35, 44, 49, 52, 56, 61, 64, 74, 75, 80, 80, 81, 82, 87, 87, "…", 3554, 3729, 3729, 3733, 3734]}, "(0, ζ, 0)": {"ζ = 0": [0, 0, 0, 27, 37, 51, 55, 57, 69, 73, 80, 81, 83, 83, 84, 85, 90, "…", 3555, 3730, 3731, 3732, 3734], "ζ = 1/4*": [12, 23, 29, 34, 44, 54, 56, 58, 68, 69, 75, 80, 81, 82, 83, "…", 3554, 3730, 3730, 3733, 3734], "ζ = 1/2": [23, 23, 43, 43, 54, 54, 60, 60, 65, 65, 76, 76, 78, 78, 82, 82, 87, 87, 94, 94, 99, 99, 103, 103, 106, 106, 113, 113, 118, 118, "…", 3501, 3501, 3548, 3548, 3553, 3553, 3730, 3730, 3734, 3734]}, "(0, 0, ζ)": {"ζ = 0": [0, 0, 0, 27, 37, 51, 56, 57, 69, 77, 80, 81, 81, 83, 84, 86, 90, "…", 3555, 3730, 3731, 3731, 3732], "ζ = 1/4*": [19, 19, 34, 39, 41, 50, 54, 57, 65, 76, 77, 79, 81, 83, 84, "…", 3555, 3730, 3730, 3731, 3732], "ζ = 1/2": [34, 34, 39, 39, 50, 50, 55, 55, 71, 71, 76, 76, 82, 82, 83, 83, 89, 89, 89, 89, 95, 95, 102, 102, 108, 108, 111, 111, 116, 116, "…", 3503, 3503, 3545, 3545, 3553, 3553, 3730, 3730, 3732, 3732]}}, "density_of_states": {"bin_width_cm-1": 200, "percent_of_modes": [29, 18, 16, 11, 4, 10, 1, 0, 4, 0, 0, 0, 0, 0, 0, 0, 2, 4, 2]}, "mean_frequency_cm-1": 737, "mean_frequency_by_element_cm-1": {"K": 111, "Gd": 137, "H": 1685, "P": 641, "O": 472}, "debye_temperature_of_the_mean_frequency_K": 1413, "widest_gap_cm-1": 1674, "branch_groups": [{"branches": 92, "range_cm-1": [0, 334], "kinetic_energy_percent": {"O": 63, "K": 13, "Gd": 13}}, {"branches": 4, "range_cm-1": [358, 373], "kinetic_energy_percent": {"O": 83}}, {"branches": 2, "range_cm-1": [394, 413], "kinetic_energy_percent": {"H": 74, "O": 20}}, {"branches": 4, "range_cm-1": [442, 459], "kinetic_energy_percent": {"O": 91}}, {"branches": 10, "range_cm-1": [472, 502], "kinetic_energy_percent": {"O": 64, "H": 20, "P": 15}}, {"branches": 12, "range_cm-1": [515, 571], "kinetic_energy_percent": {"O": 62, "P": 23, "H": 14}}, {"branches": 12, "range_cm-1": [579, 632], "kinetic_energy_percent": {"H": 52, "O": 37, "P": 11}}, {"branches": 2, "range_cm-1": [638, 643], "kinetic_energy_percent": {"H": 87, "O": 11}}, {"branches": 2, "range_cm-1": [661, 681], "kinetic_energy_percent": {"H": 80, "O": 16}}, {"branches": 2, "range_cm-1": [702, 708], "kinetic_energy_percent": {"H": 82, "O": 13}}, {"branches": 2, "range_cm-1": [722, 733], "kinetic_energy_percent": {"H": 89}}, {"branches": 6, "range_cm-1": [750, 786], "kinetic_energy_percent": {"H": 38, "O": 35, "P": 27}}, {"branches": 2, "range_cm-1": [841, 844], "kinetic_energy_percent": {"H": 92}}, {"branches": 4, "range_cm-1": [862, 909], "kinetic_energy_percent": {"O": 76, "P": 21}}, {"branches": 4, "range_cm-1": [997, 1003], "kinetic_energy_percent": {"O": 98}}, {"branches": 4, "range_cm-1": [1049, 1057], "kinetic_energy_percent": {"O": 82, "P": 18}}, {"branches": 12, "range_cm-1": [1091, 1132], "kinetic_energy_percent": {"O": 57, "P": 43}}, {"branches": 4, "range_cm-1": [1156, 1223], "kinetic_energy_percent": {"O": 57, "P": 42}}, {"branches": 4, "range_cm-1": [1653, 1660], "kinetic_energy_percent": {"H": 93}}, {"branches": 4, "range_cm-1": [1697, 1703], "kinetic_energy_percent": {"H": 94}}, {"branches": 4, "range_cm-1": [3377, 3416], "kinetic_energy_percent": {"H": 95}}, {"branches": 4, "range_cm-1": [3495, 3505], "kinetic_energy_percent": {"H": 95}}, {"branches": 4, "range_cm-1": [3544, 3555], "kinetic_energy_percent": {"H": 94}}, {"branches": 4, "range_cm-1": [3729, 3734], "kinetic_energy_percent": {"H": 94}}], "zero_point_energy_meV_per_atom": 137.0, "vibrational_free_energy_meV_per_atom": {"50 K": 137, "100 K": 135, "200 K": 126, "298 K": 110, "600 K": 35, "1000 K": -112}, "vibrational_entropy_J_per_K_mol_atoms": {"50 K": 1.8, "100 K": 5.5, "200 K": 12.1, "298 K": 17.5, "600 K": 29.8, "1000 K": 40.4}, "isochoric_heat_capacity_J_per_K_mol_atoms": {"50 K": 3.4, "100 K": 7.2, "200 K": 12.1, "298 K": 15.1, "600 K": 19.7, "1000 K": 21.8}, "isochoric_specific_heat_at_298_K_J_per_g_K": 0.633, "mean_on_site_force_constant_N_per_m": {"K": 35, "Gd": 243, "H": 272, "P": 1027, "O": 399}, "rms_displacement_along_one_axis_at_298_K_Å": null, "rms_displacement_along_one_axis_at_0_K_Å": null, "rms_displacement_by_axis_at_298_K_Å": null}, "structure": {"cell": {"a": 7.76, "b": 10.51, "c": 10.229, "beta": 93.01}, "sites": [["K", "4e", 0.2514, 0.2213, 0.1512], ["Gd", "4e", 0.2518, 0.6187, 0.3316], ["H", "4e", 0.1566, 0.6052, 0.0423], ["H", "4e", 0.291, 0.0076, 0.5441], ["H", "4e", 0.4219, 0.0776, 0.368], ["H", "4e", 0.4629, 0.192, 0.4577], ["P", "4e", 0.0316, 0.654, 0.6236], ["P", "4e", 0.3921, 0.6045, 0.6668], ["O", "4e", 0.0414, 0.7357, 0.2187], ["O", "4e", 0.0609, 0.6958, 0.4842], ["O", "4e", 0.1306, 0.0758, 0.8652], ["O", "4e", 0.1912, 0.5587, 0.666], ["O", "4e", 0.2259, 0.5497, 0.0991], ["O", "4e", 0.3772, 0.1252, 0.441], ["O", "4e", 0.4147, 0.7123, 0.765], ["O", "4e", 0.4253, 0.6461, 0.528], ["O", "4e", 0.4894, 0.014, 0.2122]], "relaxed_in": "r²SCAN", "starting_structure": "a calculated one from the Materials Project"}, "ground_state": {"method": "r²SCAN", "program": "dft", "energy_above_hull_meV_per_atom": 21, "magnetic_order": "ferromagnetic", "kind_of_order_is_decided_in_this_method": false}, "notes_on_the_results": {"notes": ["The zone's boundary is listed only where a wave doubles the cell. The softest mode there has 55% of its kinetic energy on O, 21% on Gd and 16% on K. H moves furthest.", "A mode at Γ or on the zone's boundary is too soft, beside the calculation's noise, to be sure of its frequency or that it's real, so the displacements are unsettled and may be far off, and the sums at 50 to 200 K are less sure than the rest.", "The forces are those of its calculated ferromagnetic order at 0 K.", "The remaining notes are on the crystal's structure and ground state.", "Learned potentials relaxed some other structures of this formula and put them higher, and DFT didn't calculate them, so one may still be lower.", "The magnetic order is undecided, since the lowest states are too close to rank with confidence."]}, "run_times": {"this_property": ["r²SCAN single point, 460 runs (spin-polarised): from 22 s (68 atoms, 16 k-points) to 5.2 min (136 atoms, 8 k-points) on 16 vCPUs, summing to 15 h.", "PBEsol single point, 2 runs (68 atoms, spin-polarised): 21 s (12 k-points) and 52 s (54 k-points) on 16 vCPUs (Intel Xeon).", "PBEsol relaxation (68 atoms, 12 k-points, spin-polarised, 14 steps): 73 s on 16 vCPUs (Intel Xeon).", "PBEsol single point with band energies, 2 runs (68 atoms, 54 k-points, spin-polarised): 1.9 min (bands at 24 k-points) and 1.9 min (bands at 61 k-points) on 16 vCPUs (Intel Xeon).", "PBEsol DFPT permittivity and Born charges with their ground state (68 atoms, 12 k-points, further k-points of its own for the field's response, spin-polarised): 4.3 min on 16 vCPUs (Intel Xeon).", "phonopy, phonon spectrum and thermal properties from given force constants (68 atoms): 82 s on 4 vCPUs (Intel Xeon).", "phonopy, phonon density of states from given force constants (68 atoms): 9 s on 4 vCPUs (Intel Xeon).", "phonopy, phonon dispersion from given force constants (68 atoms): 7 s on 4 vCPUs (Intel Xeon).", "Together these used 244 vCPU-hours."]}}